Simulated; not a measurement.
{"formula": "YPu2F11", "space_group": "Ibam", "property": "magnetic ground state among collinear orders", "method": {"name": "r²SCAN+U (U = 1 eV on Pu)", "program": "dft", "known_error": "Our tests don't give its error for the magnetic order of a compound of Np or Pu, and it can choose the wrong order, or give one to a crystal that really has none."}, "notes": ["The moments are spins alone, and a site's is that within a sphere whose radius is about 0.4 of its atom's shortest bond.", "The values with spin–orbit coupling rest on a further run, with no atom moved and the spins started along c. All the others leave it out. A small change in an actinide's spin doesn't show that the coupling matters little.", "The moments on plutonium are the spins alone, without the orbital moment, which opposes the spin and is usually as large or larger. The real moments on plutonium, and their order, may be quite different, or they may vanish.", "With spin–orbit coupling a gap in r²SCAN+U is usually too narrow, so it needn't be nearer the real one than the gap without."], "caution": "Some of these results are doubtful; see the notes after them.", "values": {"magnetic_order": "antiferromagnetic", "kind_of_order_is_decided_in_this_method": true, "net_moment_μB_per_formula_unit": 0.0, "site_moments_μB": {"Pu": [3.5, -3.5]}, "with_spin_orbit": {"sizes_of_spin_moments_μB": {"Pu": 3.35}}, "without_it_on_the_same_k_points": {"sizes_of_spin_moments_μB": {"Pu": 3.5}}, "list_of_orders": [{"order": "the ground state's order (spins opposed in all of the Pu–Pu pairs at 4.38 Å, all at 4.51 Å and all at 5.82 Å)", "energy_meV_per_magnetic_atom": -2.4}, {"order": "spins opposed in all of the Pu–Pu pairs at 4.38 Å, all at 4.51 Å and none at 5.82 Å", "energy_meV_per_magnetic_atom": -2.3}, {"order": "spins opposed in none of the Pu–Pu pairs at 4.38 Å, all at 4.51 Å and none at 5.82 Å", "energy_meV_per_magnetic_atom": -1.8}, {"order": "spins opposed in none of the Pu–Pu pairs at 4.38 Å, all at 4.51 Å and all at 5.82 Å", "energy_meV_per_magnetic_atom": -1.8}, {"order": "parallel spins", "energy_meV_per_magnetic_atom": 0}]}, "structure": {"cell": {"a": 8.279, "b": 10.418, "c": 10.767}, "sites": [["Y", "4a", 0, 0, 0.25], ["Pu", "8j", 0.147, 0.318, 0], ["F", "4d", 0.5, 0, 0], ["F", "8j", 0.128, 0.7118, 0], ["F", "16k", 0.0897, 0.1724, 0.1404], ["F", "16k", 0.218, 0.0692, 0.3629]], "relaxed_in": "r²SCAN+U (U = 1 eV on Pu)", "starting_structure": "a calculated one from the Alexandria database"}, "ground_state": {"method": "r²SCAN+U", "program": "dft", "energy_above_hull_meV_per_atom": 48}, "notes_on_the_results": {"notes": ["By their coarse meshes of k-points, the list's energies can be several meV off.", "Spins are opposed in all of the Pu–Pu pairs at 4.38 Å and in all at 4.51 Å. The spins form alternating (010) layers, 1.4 to 3.8 Å apart. The pairs that F bridges at over 140° are Pu–F–Pu at 4.38 Å (157°) and 4.51 Å (180°), all opposed.", "This is the lowest state found from nine collinear starts. The list's distances and energies, per Pu, are from rougher runs with fewer k-points, on the structure relaxed from parallel spins. With the full k-points, and relaxed only where that promised a gain, this state lies 2.4 meV per Pu below parallel spins. Relaxing this order promised next to no gain, so its structure is the one to which the parallel start relaxed. The list leaves out further states, from −1.2 up.", "The electrons with a U may settle in several states, and this is the lowest that a search found in this cell."]}}